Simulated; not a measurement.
{"formula": "BaAlF5", "space_group": "P2_12_12_1", "property": "infrared spectrum", "method": {"name": "r²SCAN, from the harmonic vibrations at Γ and the Born charges", "program": "dft", "known_error": "In our tests of r²SCAN on 200 measured infrared and Raman lines of 41 crystals, half of the frequencies were within 1.6% and nine in ten within 7%, soft ones worst, but no intensity was compared with a measurement."}, "notes": ["By symmetry, the optical modes are 21A, seen in Raman spectra alone; and 20B1 + 20B2 + 20B3, seen in both Raman and infrared spectra.", "Only a few kinds of bond are examined in naming a mode's motion, so it may also stretch others.", "The lines are at their harmonic, transverse frequencies. Stability away from Γ wasn't calculated. Intensities are areas, averaged over directions and for a mole of the formula as it's written. A relative one has the largest as 100, and is null where symmetry forbids the line. Brackets give the direction of the field that is absorbed. Only the main shares of the kinetic energy are given.", "The remaining notes are on the crystal's structure and ground state.", "The gap of a halide in r²SCAN is typically 25 to 35% too narrow, by our tests."], "caution": "Some of these results are doubtful; see the notes after them.", "structure": {"cell": {"a": 4.873, "b": 5.625, "c": 13.695}, "sites": [["Ba", "4a", 0.2272, 0.1592, 0.3422], ["Al", "4a", 0.1787, 0.1492, 0.0841], ["F", "4a", 0.0269, 0.8444, 0.4988], ["F", "4a", 0.0495, 0.8999, 0.0197], ["F", "4a", 0.1074, 0.6492, 0.3318], ["F", "4a", 0.15, 0.0484, 0.667], ["F", "4a", 0.2008, 0.5954, 0.6483]], "relaxed_in": "r²SCAN", "starting_structure": "a measured one from the Crystallography Open Database"}, "values": {"infrared_active_lines": 60, "strongest_line_cm-1": 547, "its_intensity_km_per_mol": 300, "total_intensity_km_per_mol": 2035, "highest_polar_longitudinal_frequency_cm-1": 734, "lines": [{"frequency_cm-1": 42, "symmetry": "A", "relative_intensity": null, "raman_active": true, "kinetic_energy": "F 48%, Ba 39%"}, {"frequency_cm-1": 54, "symmetry": "A", "relative_intensity": null, "raman_active": true, "kinetic_energy": "Ba 74%, F 21%"}, {"frequency_cm-1": 56, "symmetry": "B1 (∥ c)", "relative_intensity": 0, "raman_active": true, "kinetic_energy": "Ba 46%, F 41%"}, {"frequency_cm-1": 66, "symmetry": "B1 (∥ c)", "relative_intensity": 0, "raman_active": true, "kinetic_energy": "Ba 88%"}, {"frequency_cm-1": 79, "symmetry": "A", "relative_intensity": null, "raman_active": true, "kinetic_energy": "F 53%, Ba 45%"}, {"frequency_cm-1": 79, "symmetry": "B3 (∥ a)", "relative_intensity": 10, "raman_active": true, "kinetic_energy": "F 63%, Ba 31%"}, {"frequency_cm-1": 83, "symmetry": "B2 (∥ b)", "relative_intensity": 1, "raman_active": true, "kinetic_energy": "Ba 89%"}, {"frequency_cm-1": 87, "symmetry": "B3 (∥ a)", "relative_intensity": 2, "raman_active": true, "kinetic_energy": "Ba 68%, F 30%"}, {"frequency_cm-1": 95, "symmetry": "B2 (∥ b)", "relative_intensity": 2, "raman_active": true, "kinetic_energy": "Ba 84%, F 16%"}, {"frequency_cm-1": 110, "symmetry": "B2 (∥ b)", "relative_intensity": 19, "raman_active": true, "kinetic_energy": "F 58%, Ba 37%"}, {"frequency_cm-1": 112, "symmetry": "A", "relative_intensity": null, "raman_active": true, "kinetic_energy": "Ba 53%, F 47%"}, {"frequency_cm-1": 112, "symmetry": "B1 (∥ c)", "relative_intensity": 4, "raman_active": true, "kinetic_energy": "F 65%, Ba 32%"}, {"frequency_cm-1": 118, "symmetry": "B3 (∥ a)", "relative_intensity": 3, "raman_active": true, "kinetic_energy": "F 53%, Ba 42%"}, {"frequency_cm-1": 118, "symmetry": "A", "relative_intensity": null, "raman_active": true, "kinetic_energy": "F 60%, Ba 36%"}, {"frequency_cm-1": 122, "symmetry": "B1 (∥ c)", "relative_intensity": 23, "raman_active": true, "kinetic_energy": "F 66%, Ba 29%"}, {"frequency_cm-1": 128, "symmetry": "B3 (∥ a)", "relative_intensity": 0, "raman_active": true, "kinetic_energy": "Ba 59%, F 39%"}, {"frequency_cm-1": 132, "symmetry": "B2 (∥ b)", "relative_intensity": 14, "raman_active": true, "kinetic_energy": "F 74%, Ba 18%"}, {"frequency_cm-1": 132, "symmetry": "A", "relative_intensity": null, "raman_active": true, "kinetic_energy": "F 74%, Ba 21%"}, {"frequency_cm-1": 135, "symmetry": "B2 (∥ b)", "relative_intensity": 1, "raman_active": true, "kinetic_energy": "F 80%, Al 17%"}, {"frequency_cm-1": 137, "symmetry": "B1 (∥ c)", "relative_intensity": 1, "raman_active": true, "kinetic_energy": "F 69%, Ba 25%"}, {"frequency_cm-1": 137, "symmetry": "B3 (∥ a)", "relative_intensity": 5, "raman_active": true, "kinetic_energy": "F 90%"}, {"frequency_cm-1": 139, "symmetry": "B3 (∥ a)", "relative_intensity": 14, "raman_active": true, "kinetic_energy": "F 69%, Ba 24%"}, {"frequency_cm-1": 149, "symmetry": "A", "relative_intensity": null, "raman_active": true, "kinetic_energy": "F 66%, Ba 28%"}, {"frequency_cm-1": 163, "symmetry": "B2 (∥ b)", "relative_intensity": 0, "raman_active": true, "kinetic_energy": "F 92%"}, {"frequency_cm-1": 163, "symmetry": "B1 (∥ c)", "relative_intensity": 7, "raman_active": true, "kinetic_energy": "F 87%"}, {"frequency_cm-1": 180, "symmetry": "B1 (∥ c)", "relative_intensity": 9, "raman_active": true, "kinetic_energy": "F 88%"}, {"frequency_cm-1": 185, "symmetry": "B2 (∥ b)", "relative_intensity": 10, "raman_active": true, "kinetic_energy": "F 91%"}, {"frequency_cm-1": 199, "symmetry": "B3 (∥ a)", "relative_intensity": 0, "raman_active": true, "kinetic_energy": "F 90%"}, {"frequency_cm-1": 202, "symmetry": "A", "relative_intensity": null, "raman_active": true, "kinetic_energy": "F 95%"}, {"frequency_cm-1": 207, "symmetry": "B1 (∥ c)", "relative_intensity": 3, "raman_active": true, "kinetic_energy": "F 91%"}, {"frequency_cm-1": 211, "symmetry": "B2 (∥ b)", "relative_intensity": 0, "raman_active": true, "kinetic_energy": "F 91%"}, {"frequency_cm-1": 230, "symmetry": "A", "relative_intensity": null, "raman_active": true, "kinetic_energy": "F 87%"}, {"frequency_cm-1": 237, "symmetry": "B3 (∥ a)", "relative_intensity": 0, "raman_active": true, "kinetic_energy": "F 78%, Al 17%"}, {"frequency_cm-1": 243, "symmetry": "B1 (∥ c)", "relative_intensity": 5, "raman_active": true, "kinetic_energy": "F 97%"}, {"frequency_cm-1": 243, "symmetry": "B2 (∥ b)", "relative_intensity": 1, "raman_active": true, "kinetic_energy": "F 93%"}, {"frequency_cm-1": 256, "symmetry": "B3 (∥ a)", "relative_intensity": 0, "raman_active": true, "kinetic_energy": "F 98%"}, {"frequency_cm-1": 260, "symmetry": "A", "relative_intensity": null, "raman_active": true, "kinetic_energy": "F 97%"}, {"frequency_cm-1": 272, "symmetry": "A", "relative_intensity": null, "raman_active": true, "kinetic_energy": "F 95%"}, {"frequency_cm-1": 285, "symmetry": "B3 (∥ a)", "relative_intensity": 10, "raman_active": true, "kinetic_energy": "F 89%"}, {"frequency_cm-1": 292, "symmetry": "A", "relative_intensity": null, "raman_active": true, "kinetic_energy": "F 93%"}, {"frequency_cm-1": 294, "symmetry": "B3 (∥ a)", "relative_intensity": 0, "raman_active": true, "kinetic_energy": "F 92%"}, {"frequency_cm-1": 306, "symmetry": "B2 (∥ b)", "relative_intensity": 0, "raman_active": true, "kinetic_energy": "F 99%"}, {"frequency_cm-1": 308, "symmetry": "B1 (∥ c)", "relative_intensity": 0, "raman_active": true, "kinetic_energy": "F 98%"}, {"frequency_cm-1": 332, "symmetry": "A", "relative_intensity": null, "raman_active": true, "kinetic_energy": "F 73%, Al 26%"}, {"frequency_cm-1": 340, "symmetry": "B3 (∥ a)", "relative_intensity": 37, "raman_active": true, "kinetic_energy": "F 73%, Al 27%"}, {"frequency_cm-1": 343, "symmetry": "B2 (∥ b)", "relative_intensity": 4, "raman_active": true, "kinetic_energy": "F 98%"}, {"frequency_cm-1": 347, "symmetry": "B1 (∥ c)", "relative_intensity": 1, "raman_active": true, "kinetic_energy": "F 99%"}, {"frequency_cm-1": 347, "symmetry": "A", "relative_intensity": null, "raman_active": true, "kinetic_energy": "F 99%"}, {"frequency_cm-1": 350, "symmetry": "B3 (∥ a)", "relative_intensity": 6, "raman_active": true, "kinetic_energy": "F 97%"}, {"frequency_cm-1": 358, "symmetry": "B2 (∥ b)", "relative_intensity": 0, "raman_active": true, "kinetic_energy": "F 96%"}, {"frequency_cm-1": 366, "symmetry": "B2 (∥ b)", "relative_intensity": 0, "raman_active": true, "kinetic_energy": "F 79%, Al 20%"}, {"frequency_cm-1": 368, "symmetry": "B1 (∥ c)", "relative_intensity": 8, "raman_active": true, "kinetic_energy": "F 85%"}, {"frequency_cm-1": 374, "symmetry": "B1 (∥ c)", "relative_intensity": 25, "raman_active": true, "kinetic_energy": "F 72%, Al 27%"}, {"frequency_cm-1": 375, "symmetry": "A", "relative_intensity": null, "raman_active": true, "kinetic_energy": "F 84%, Al 15%"}, {"frequency_cm-1": 384, "symmetry": "B3 (∥ a)", "relative_intensity": 0, "raman_active": true, "kinetic_energy": "F 85%"}, {"frequency_cm-1": 390, "symmetry": "B1 (∥ c)", "relative_intensity": 14, "raman_active": true, "kinetic_energy": "F 86%"}, {"frequency_cm-1": 398, "symmetry": "B2 (∥ b)", "relative_intensity": 10, "raman_active": true, "kinetic_energy": "F 88%"}, {"frequency_cm-1": 412, "symmetry": "B2 (∥ b)", "relative_intensity": 8, "raman_active": true, "kinetic_energy": "F 92%"}, {"frequency_cm-1": 413, "symmetry": "B1 (∥ c)", "relative_intensity": 7, "raman_active": true, "kinetic_energy": "F 85%"}, {"frequency_cm-1": 416, "symmetry": "A", "relative_intensity": null, "raman_active": true, "kinetic_energy": "F 90%"}, {"frequency_cm-1": 423, "symmetry": "B3 (∥ a)", "relative_intensity": 2, "raman_active": true, "kinetic_energy": "F 92%"}, {"frequency_cm-1": 425, "symmetry": "B1 (∥ c)", "relative_intensity": 8, "raman_active": true, "kinetic_energy": "F 94%", "motion": "stretches Al–F"}, {"frequency_cm-1": 436, "symmetry": "A", "relative_intensity": null, "raman_active": true, "kinetic_energy": "F 86%", "motion": "stretches Al–F"}, {"frequency_cm-1": 437, "symmetry": "B2 (∥ b)", "relative_intensity": 0, "raman_active": true, "kinetic_energy": "F 91%"}, {"frequency_cm-1": 440, "symmetry": "B3 (∥ a)", "relative_intensity": 10, "raman_active": true, "kinetic_energy": "F 89%", "motion": "stretches Al–F"}, {"frequency_cm-1": 492, "symmetry": "A", "relative_intensity": null, "raman_active": true, "kinetic_energy": "F 76%, Al 23%", "motion": "stretches Al–F"}, {"frequency_cm-1": 500, "symmetry": "B3 (∥ a)", "relative_intensity": 5, "raman_active": true, "kinetic_energy": "F 82%, Al 17%", "motion": "stretches Al–F"}, {"frequency_cm-1": 541, "symmetry": "A", "relative_intensity": null, "raman_active": true, "kinetic_energy": "F 64%, Al 36%", "motion": "stretches Al–F"}, {"frequency_cm-1": 547, "symmetry": "B3 (∥ a)", "relative_intensity": 100, "raman_active": true, "kinetic_energy": "F 64%, Al 36%", "motion": "stretches Al–F"}, {"frequency_cm-1": 547, "symmetry": "B2 (∥ b)", "relative_intensity": 18, "raman_active": true, "kinetic_energy": "Al 68%, F 32%", "motion": "stretches Al–F"}, {"frequency_cm-1": 553, "symmetry": "B1 (∥ c)", "relative_intensity": 17, "raman_active": true, "kinetic_energy": "Al 56%, F 44%", "motion": "stretches Al–F"}, {"frequency_cm-1": 558, "symmetry": "B1 (∥ c)", "relative_intensity": 38, "raman_active": true, "kinetic_energy": "F 61%, Al 39%", "motion": "stretches Al–F"}, {"frequency_cm-1": 576, "symmetry": "B2 (∥ b)", "relative_intensity": 13, "raman_active": true, "kinetic_energy": "F 92%", "motion": "stretches Al–F"}, {"frequency_cm-1": 587, "symmetry": "B1 (∥ c)", "relative_intensity": 22, "raman_active": true, "kinetic_energy": "F 86%", "motion": "stretches Al–F"}, {"frequency_cm-1": 601, "symmetry": "B2 (∥ b)", "relative_intensity": 94, "raman_active": true, "kinetic_energy": "F 53%, Al 47%", "motion": "stretches Al–F"}, {"frequency_cm-1": 615, "symmetry": "A", "relative_intensity": null, "raman_active": true, "kinetic_energy": "F 52%, Al 48%", "motion": "stretches Al–F"}, {"frequency_cm-1": 619, "symmetry": "B3 (∥ a)", "relative_intensity": 3, "raman_active": true, "kinetic_energy": "Al 50%, F 50%", "motion": "stretches Al–F"}, {"frequency_cm-1": 652, "symmetry": "B1 (∥ c)", "relative_intensity": 47, "raman_active": true, "kinetic_energy": "Al 60%, F 39%", "motion": "stretches Al–F"}, {"frequency_cm-1": 657, "symmetry": "A", "relative_intensity": null, "raman_active": true, "kinetic_energy": "Al 60%, F 40%", "motion": "stretches Al–F"}, {"frequency_cm-1": 658, "symmetry": "B3 (∥ a)", "relative_intensity": 7, "raman_active": true, "kinetic_energy": "Al 62%, F 38%", "motion": "stretches Al–F"}, {"frequency_cm-1": 703, "symmetry": "B2 (∥ b)", "relative_intensity": 24, "raman_active": true, "kinetic_energy": "Al 59%, F 40%", "motion": "stretches Al–F"}]}, "ground_state": {"method": "r²SCAN", "program": "dft", "energy_above_hull_meV_per_atom": 0, "magnetic_order": "none"}, "notes_on_the_results": {"notes": ["The second strongest line, at 601 cm⁻¹, is 94% as strong as the strongest, so a small error could make them change places.", "The Born charges, as means over directions and each element's atoms, are 2.66 for Ba, 2.87 for Al and −1.11 for F. A line's dipole needn't follow from the mean Born charges, since their principal values run from −1.56 to −0.74 for F."]}, "run_times": {"this_property": ["r²SCAN DFPT Γ-point phonons, permittivity and Born charges with their ground state (28 atoms, 24 k-points, further k-points of its own for the field's response): 2.4 min on 16 vCPUs (AMD EPYC)."]}}